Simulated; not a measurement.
{"material": "I4/mcm Hf₂Ge(112) on Fm-3m Pt(111)", "family": "joints between two conductors", "design": {"substrate": "Pt", "film": "Hf2Ge", "fit": 1}, "method": "One abrupt interface between two stoichiometric slabs in vacuum, at 0 K, with the film strained to the substrate. Indices are on the axes of each space group's standard setting. Each crystal was relaxed beforehand in r²SCAN+rVV10 in VASP. The learned potential PET-MAD ranked its faces and endings, and with D3 chose the arrangement, and but for magnetic metals and some other magnets set the film's thinning and inner displacements and each slab's far face, which DFT holds as they are. r²SCAN+rVV10 in our DFT code (PAW, 480 eV, dipole correction) relaxed up to 6 Å on each side of the interface, and the same atoms of each slab alone, for up to three pairs of endings. The values are those of the pair with the highest work of separation less the cost of its two cuts, which is the potential's less what the bare slabs gain in DFT.", "check_against_measurements": {"summary": "The works were compared with published values for 30 pairs. The 6 pairs of solid elements, whose values rest on estimated surface energies, were 0.27 J/m² off (root mean square), but the 24 of a metal on a carbide, nitride or boride, mostly measured as liquid drops and then raised by 28% (the median by which the solid metals' calculated surface energies exceed their liquids' measured surface tensions), were 1.3 J/m² too high on average, and their differences hardly beat predicting none (1.15 against 1.26 J/m²). The work functions of 41 faces, nearly all of elements, were 0.31 eV off, and 0.11 eV too low on average. Works between other compounds, and the distance, are unchecked. About a fifth of the library was added after this comparison: most of its magnets, ordered alloys and semimetals, every crystal of over 24 atoms, and those with Pr, Nd or a noble gas.", "properties": {"work of separation": {"bar": "missed, with an error in a change of 1.18 J/m², against a bar of 0.45 and 1.44 for predicting no change", "least_change_taken_as_resolved": "1.45 J/m²"}, "contact potential": {"bar": "missed, with an error in a change of 0.41 eV, against a bar of 0.30 and 0.82 for predicting no change", "least_change_taken_as_resolved": "0.45 eV"}}}, "warnings": ["Nothing tests how far the two crystals would react in time, or whether this interface could be grown. Other faces, endings or oxygen contents can give very different values."], "caution": "Some of these results are doubtful; see the notes after them.", "substrate": {"formula": "Pt", "space_group": "Fm-3m", "lattice_lengths_A": [3.935, 3.935, 3.935], "face": "(111)", "cells_in_the_ending": 1, "outer_planes_before_relaxing": "Pt, Pt at 2.3 Å", "bare_work_function_eV": 5.85}, "film": {"formula": "Hf2Ge", "space_group": "I4/mcm", "lattice_lengths_A": [6.576, 6.576, 5.258], "face": "(112)", "cells_in_the_ending": 1, "outer_planes_before_relaxing": "Hf, Hf at 0.9 Å, Hf₂Ge₂ at 1.6 Å, Hf at 2.3 Å", "on_the_relaxed_bare_face": "each element's outermost atom lies at a depth of 0.0 Å for Hf and 1.1 Å for Ge", "note": "The lattice lengths are the unstrained crystal's, and the bare levels the strained film's.", "bare_work_function_eV": 3.32}, "fit": "1 cell of Hf₂Ge(112) on 8 of Pt(111), with [11-1] along [10-1], in 53.6 Å² and 84 atoms; the film is strained by +4.2% and +3.7% in the plane and −1.8% along its normal", "values": {"work_of_separation_J_per_m2": 5.87, "shortest_distance_across_A": 2.41, "contact_potential_eV": -2.53}, "standard_errors": {}, "definitions": {"work_of_separation_J_per_m2": "The energy to part the interface into two relaxed slabs, with the film still strained.", "shortest_distance_across_A": "The shortest distance between an atom of the substrate and one of the film.", "contact_potential_eV": "The film's work function less the substrate's, on the bare faces that join."}, "search": ["the learned potential PET-MAD, with D3's dispersion, relaxed 30 placings of 3 pairs of endings, and has a work of separation of 5.88 J/m² for this one", "Hf₂Ge ends, before relaxing and in one cell of its face, in Hf, Hf at 0.9 Å, Hf₂Ge₂ at 1.6 Å, Hf at 2.3 Å"], "other_endings": ["in the same DFT with Hf₂Ge ending in Hf, Hf₂Ge₂ at 0.7 Å, Hf at 1.4 Å, Hf at 2.3 Å, which ranks 0.77 J/m² behind: contact potential −2.10 eV and work of separation 4.94 J/m², with a bare work function of 3.75 eV for Hf₂Ge and Hf–Pt nearest across (its joined cell's furthest atom, of Pt, moved 1.21 Å; less sure, for a rearranged joined cell)", "in the same DFT with Hf₂Ge ending in Hf₂Ge₂, Hf at 0.7 Å, Hf at 1.6 Å, Hf₂Ge₂ at 2.3 Å, which ranks 1.00 J/m² behind: contact potential −1.98 eV and work of separation 4.88 J/m², with a bare work function of 3.87 eV for Hf₂Ge and Ge–Pt nearest across (its joined cell's furthest atom, of Ge, moved 2.25 Å; less sure, for a rearranged joined cell)"], "bonding": "shortest distance across 2.41 Å (Hf–Pt, the film's atom first); contacts within 1.17 times their covalent radii and 0.7 Å of both atoms' shortest: Hf–Pt 42.9 per nm² at 2.41–3.23 Å, Ge–Pt 7.5 per nm² at 2.54–2.68 Å", "structure": {"cell_A": [[5.566, 0.0, 0.0], [0.0, 9.64, 0.0], [0.0, 0.0, 40.32]], "symbols": "Pt Pt Pt Pt Pt Pt Pt Pt Pt Pt Pt Pt Pt Pt Pt Pt Pt Pt Pt Pt Pt Pt Pt Pt Pt Pt Pt Pt Pt Pt Pt Pt Pt Pt Pt Pt Pt Pt Pt Pt Pt Pt Pt Pt Pt Pt Pt Pt Hf Hf Ge Ge Hf Hf Hf Hf Ge Ge Hf Hf Hf Hf Ge Ge Hf Hf Hf Hf Ge Ge Hf Hf Hf Hf Ge Ge Hf Hf Hf Hf Ge Ge Hf Hf", "substrate_atoms": 48, "positions_from_the_learned_potential_A": [[1.39, 0.81, 7.44], [0.0, 1.61, 9.74], [2.78, -0.0, 11.99], [1.4, 0.83, 14.21], [0.0, 1.63, 16.47], [5.52, 9.49, 18.52], [4.18, 0.81, 7.44], [2.78, 1.61, 9.74], [5.57, -0.0, 11.99], [4.18, 0.83, 14.22], [2.81, 1.66, 16.48], [2.82, 9.45, 18.5], [2.78, 3.22, 7.44], [1.39, 4.02, 9.74], [4.17, 2.41, 11.99], [2.79, 3.25, 14.25], [1.4, 4.09, 16.64], [1.43, 0.54, 20.51], [1.39, 5.63, 7.44], [0.0, 6.43, 9.74], [2.78, 4.82, 11.99], [1.39, 5.62, 14.35], [5.56, 6.4, 16.8], [1.44, 2.45, 18.73], [0.0, 3.22, 7.44], [4.18, 4.02, 9.74], [1.39, 2.41, 11.99], [5.56, 3.26, 14.29], [4.19, 4.04, 16.74], [4.21, 2.32, 19.08], [4.18, 5.63, 7.44], [2.78, 6.43, 9.74], [5.57, 4.82, 11.99], [4.17, 5.61, 14.36], [2.78, 6.42, 16.77], [2.82, 4.69, 19.22], [2.78, 8.04, 7.44], [1.39, 8.84, 9.74], [4.17, 7.23, 11.99], [2.78, 7.97, 14.2], [1.38, 8.73, 16.36], [1.42, 7.16, 19.39], [0.0, 8.04, 7.44], [4.18, 8.84, 9.74], [1.39, 7.23, 11.99], [5.56, 7.98, 14.19], [4.17, 8.74, 16.36], [4.17, 7.11, 19.23], [3.9, 7.72, 32.68], [3.9, 1.05, 32.68], [1.13, 6.82, 32.88], [1.13, 1.96, 32.87], [0.04, 4.39, 32.1], [1.33, 9.21, 31.4], [2.66, 2.88, 30.58], [2.67, 5.89, 30.59], [5.48, 1.97, 30.61], [5.48, 6.8, 30.61], [3.98, 9.21, 29.94], [0.0, 4.39, 29.04], [1.3, 7.72, 28.33], [1.31, 1.06, 28.33], [4.1, 6.81, 28.34], [4.1, 1.96, 28.34], [2.65, 4.39, 27.68], [4.22, 9.21, 26.78], [5.54, 2.9, 26.1], [5.55, 5.88, 26.11], [2.76, 1.99, 26.11], [2.76, 6.79, 26.1], [1.3, 9.21, 25.52], [2.9, 4.37, 24.5], [4.21, 7.75, 23.83], [4.22, 1.11, 23.87], [1.43, 6.71, 23.89], [1.43, 2.0, 23.86], [0.01, 4.39, 23.1], [1.52, 9.11, 22.67], [2.58, 2.88, 21.33], [2.84, 6.06, 21.5], [5.34, 2.28, 21.36], [5.55, 6.78, 21.48], [4.16, 9.31, 20.9], [0.04, 4.74, 19.03]], "relaxed_positions_A": [[1.39, 0.81, 7.44], [0.0, 1.61, 9.74], [2.78, 0.0, 11.99], [1.4, 0.83, 14.21], [0.01, 1.65, 16.46], [5.54, 9.52, 18.52], [4.18, 0.81, 7.44], [2.78, 1.61, 9.74], [5.57, 0.0, 11.99], [4.18, 0.83, 14.21], [2.82, 1.68, 16.47], [2.83, 9.49, 18.5], [2.78, 3.22, 7.44], [1.39, 4.02, 9.74], [4.17, 2.41, 11.99], [2.79, 3.27, 14.25], [1.41, 4.13, 16.61], [1.42, 0.59, 20.52], [1.39, 5.63, 7.44], [0.0, 6.43, 9.74], [2.78, 4.82, 11.99], [1.4, 5.64, 14.32], [5.57, 6.43, 16.79], [1.42, 2.47, 18.7], [0.0, 3.22, 7.44], [4.18, 4.02, 9.74], [1.39, 2.41, 11.99], [5.56, 3.27, 14.28], [4.19, 4.07, 16.74], [4.2, 2.34, 19.05], [4.18, 5.63, 7.44], [2.78, 6.43, 9.74], [5.57, 4.82, 11.99], [4.18, 5.62, 14.37], [2.79, 6.45, 16.78], [2.82, 4.71, 19.21], [2.78, 8.04, 7.44], [1.39, 8.84, 9.74], [4.17, 7.23, 11.99], [2.79, 7.98, 14.19], [1.39, 8.76, 16.35], [1.41, 7.18, 19.4], [0.0, 8.04, 7.44], [4.18, 8.84, 9.74], [1.39, 7.23, 11.99], [5.57, 7.98, 14.19], [4.18, 8.77, 16.36], [4.15, 7.13, 19.2], [3.89, 7.72, 32.68], [3.89, 1.06, 32.68], [1.12, 6.83, 32.88], [1.12, 1.97, 32.87], [0.03, 4.4, 32.1], [1.32, 9.22, 31.4], [2.65, 2.89, 30.58], [2.66, 5.9, 30.59], [5.47, 1.98, 30.61], [5.47, 6.81, 30.61], [3.97, 9.22, 29.94], [-0.01, 4.4, 29.04], [1.29, 7.73, 28.33], [1.3, 1.07, 28.33], [4.08, 6.82, 28.34], [4.09, 1.97, 28.34], [2.64, 4.4, 27.68], [4.21, 9.22, 26.78], [5.53, 2.91, 26.1], [5.54, 5.89, 26.11], [2.75, 2.0, 26.11], [2.75, 6.8, 26.1], [1.28, 9.22, 25.49], [2.87, 4.37, 24.48], [4.2, 7.74, 23.82], [4.2, 1.11, 23.86], [1.42, 6.7, 23.87], [1.4, 2.0, 23.83], [-0.03, 4.41, 23.13], [1.53, 9.07, 22.63], [2.58, 2.91, 21.33], [2.85, 6.05, 21.5], [5.31, 2.31, 21.36], [5.54, 6.78, 21.46], [4.17, 9.32, 20.9], [0.05, 4.78, 19.0]], "largest_force_eV_per_A": 0.021}, "notes_on_the_results": {"warnings": ["The joined cell has rearranged, moving an atom of Pt in Pt by 2.8 Å, and another search could end elsewhere."]}, "run_times": ["structure search with the learned potential PET-MAD and D3 (84 atoms): 166 s on 16 vCPUs (AMD EPYC).", "r²SCAN+rVV10 relaxation of a slab in our DFT code, 7 runs (36 to 84 atoms): 48 to 481 s each on 16 vCPUs (AMD EPYC, Intel Xeon).", "r²SCAN+rVV10 single point of a slab in our DFT code, 7 runs (36 to 84 atoms): 56 to 550 s each on 16 vCPUs (Intel Xeon)."]}